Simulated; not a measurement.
{"formula": "LiAlGe", "space_group": "F-43m", "property": "point defect", "of": {"defect": "interstitial Al"}, "method": {"name": "HSE06 supercell at one k-point, with the atoms held where r²SCAN left them after a search in PBEsol, and corrected for its size", "program": "VASP 6.6.1, with our DFT code for the band gap and the permittivities, and pydefect 0.10.1 for the correction"}, "notes": ["Charges from +3 to +1 were calculated, in a supercell of 48 atoms whose images lie 10.3 Å apart. There, at one mean-value k-point, away from Γ, VASP relaxed five defect structures with PBEsol, and then, with r²SCAN, the best at each charge that the defect held. A relaxation stops, often at its first step in the second functional, once it is predicted to gain under 4 meV more in the first or 8 meV in the second, and that gain is counted. One that runs out of steps may have up to 50 meV left. The size correction (after Kumagai and Oba) uses a static permittivity of 16.9.", "Only its likeliest places were calculated, so a lower one may have been missed. Only the nearest neighbours are listed, so longer bonds may be left out.", "A shallow level's depth isn't the hybrid's own, since the model takes its mass and permittivity from the study in r²SCAN."], "caution": "Some of these results are doubtful; see the notes after them.", "values": {"host_band_gap_eV": 0.42, "stable_charges": [1, 0], "further_charges_may_be_stable": true, "transition_levels": [{"charges": "+1/0", "above_valence_band_eV": 0.4, "below_conduction_band_eV": 0.01, "kind": "shallow donor"}]}, "structure": {"cell": {"a": 5.968}, "sites": [["Li", "4a", 0, 0, 0], ["Al", "4b", 0.5, 0.5, 0.5], ["Ge", "4c", 0.25, 0.25, 0.25]], "relaxed_in": "r²SCAN", "starting_structure": "a measured one from the Crystallography Open Database"}, "ground_state": {"method": "r²SCAN", "program": "our DFT code", "energy_above_hull_meV_per_atom": 0, "magnetic_order": "none"}, "notes_on_the_results": {"notes": ["VASP then ran HSE06 on two of the defect's structures and on the perfect cell, with the atoms held. Those are the states that were stable in r²SCAN or might become so, and the hybrid hasn't tested any other charge. The valence-band top is the perfect cell's highest level, moved by r²SCAN's step from its k-point to the true top, and the gap of 0.4 eV is HSE06's by our DFT code.", "As the Fermi level rises through the gap, the defect's charge goes from +1 to 0. (+1/0) is shallow: no supercell had that charge, and a hydrogen-like model with a calculated band mass of 0.26 free-electron masses binds it by roughly 0.013 eV. No negative state was found to be stable in the gap.", "Counting from the valence-band top, the study from r²SCAN's energies, in the same gap, has (+1/0) shallow, about 0.013 eV from the conduction-band bottom by a hydrogen-like model.", "At a charge of +1, it has 4 Li at 2.69 Å, 4 Al at 2.69 Å and 6 Ge at 2.95 to 3.01 Å.", "No run was made at a charge of 0, so a deeper state there isn't ruled out. No run was made at a negative charge, since the search stops where PBEsol shows no level of the defect's own for more electrons, so such a state isn't ruled out.", "The remaining notes are on the crystal's structure and ground state.", "Learned potentials relaxed some other structures of this formula and put them higher, and DFT didn't calculate them, so one may still be lower.", "In r²SCAN, a gap as narrow as this crystal's is often half the real one, or less."], "on_the_method": {"known_error": "This sort of defect wasn't checked systematically, but donors' levels deeper than 0.1 eV were 0.3 eV from measured ones on average, and anion vacancies' 0.5 eV."}}, "run_times": {"this_property": ["Our DFT code, r²SCAN single point (3 atoms, 6×6×6 k-mesh): 4 s on 4 vCPUs (AMD EPYC).", "Our DFT code, HSE06 single point with band energies (3 atoms, 7×7×7 k-mesh, bands at 2 k-points): 19 s on 16 vCPUs (AMD EPYC).", "Our DFT code, r²SCAN single point with band energies (3 atoms, 7×7×7 k-mesh, bands at 4 k-points): 5 s on 4 vCPUs (AMD EPYC).", "Our DFT code, r²SCAN DFPT Γ-point phonons, permittivity and Born charges with their ground state (3 atoms, 7×7×7 k-mesh, 10×10×10 k-mesh for the density and further k-points of its own for the field's response): 20 s on 4 vCPUs (AMD EPYC).", "pydefect, finite-size charge corrections, 10 runs: 2 to 3 s each on 4 vCPUs, summing to 23 s.", "Its runs, timed or not, include those on the perfect crystal, and the semilocal search for the defect's structures."]}}